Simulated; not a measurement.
{"formula": "BaSnVF6", "space_group": "P1", "property": "band gap and magnetic moments under pressure", "method": {"name": "r²SCAN+U (U = 1 eV on V), from cells of slightly less and more volume with the shape and atoms relaxed, at 0 K", "program": "dft", "known_error": "In our tests of r²SCAN on nine mostly stiff crystals without moments, the gap's dE/d ln V was on average 1.0 eV from the measured one and its dE/dP 7 meV per GPa, though a soft crystal's error per GPa can be many times that, and those tests say nothing of a magnet's slopes."}, "notes": ["The slopes leave out spin–orbit coupling, which can change them.", "The remaining notes are on the crystal's structure and ground state.", "In our tests on five chlorides and bromides, the gap in r²SCAN with a U was up to 1.5 eV too narrow. We have tested no fluoride, whose gap may be several eV too narrow.", "r²SCAN+U can choose the wrong magnetic order, or give one to a crystal that really has none."], "caution": "Some of these results are doubtful; see the notes after them.", "structure": {"cell": {"a": 4.903, "b": 5.563, "c": 5.716, "alpha": 62.81, "beta": 86.71, "gamma": 82.53}, "sites": [["Ba", "1a", 0, 0, 0], ["Sn", "1a", 0.435, 0.3282, 0.3649], ["V", "1a", 0.7036, 0.6848, 0.6215], ["F", "1a", 0.0441, 0.4968, 0.5061], ["F", "1a", 0.3715, 0.9191, 0.689], ["F", "1a", 0.5175, 0.803, 0.2584], ["F", "1a", 0.5447, 0.3201, 0.7278], ["F", "1a", 0.8524, 0.0563, 0.4639], ["F", "1a", 0.892, 0.5441, 0.9751]], "relaxed_in": "r²SCAN+U (U = 1 eV on V)", "starting_structure": "a calculated one from the Alexandria database"}, "values": {"gap_slope_with_pressure_meV_per_GPa": 11.3, "gap_slope_with_log_volume_eV": -0.39, "least_direct_gap_slope_with_log_volume_eV": 0.02, "log_moment_slope_with_log_volume": 0.01, "hydrostatic_bulk_modulus_GPa": 34.4}, "ground_state": {"method": "r²SCAN+U", "program": "dft", "energy_above_hull_meV_per_atom": 107, "band_gap_eV": 2.15, "band_gap_with_spin_orbit_eV": 2.12, "magnetic_order": "ferromagnetic", "kind_of_order_is_decided_in_this_method": false}, "notes_on_the_results": {"notes": ["With 2% less and more volume (steps of 0.02 in ln V), and the shape and atoms relaxed, in the same magnetic order, the pressure changes by +0.73 and −0.64 GPa, which is a bulk modulus of 34.4 GPa. Each 1% of volume changes a by 0.39%, b by 0.30% and c by 0.26%, and the angles too.", "The r²SCAN+U gap changes by +7 meV when squeezed and by −9 meV when stretched, so dE/d ln V is −0.39 eV and dE/dP is 11.3 meV per GPa.", "The least direct gap changes by −2 meV when squeezed and by −1 meV when stretched, so its dE/d ln V is 0.02 eV and its dE/dP is −0.4 meV per GPa. The two sides differ, so that slope is rough.", "The integral of the spin density's size, which is 0.34 μB per atom, changes by −0.01% when squeezed and by +0.01% when stretched, so d ln m/d ln V is 0.01. The net moment doesn't change.", "A slope of under 1 eV in the volume is within the method's error, so even its sign is unsure.", "The remaining notes are on the crystal's structure and ground state.", "The magnetic order is undecided, since the lowest states are too close to rank with confidence."]}, "run_times": {"this_property": ["r²SCAN+U relaxation in a fixed cell, 11 runs (9 atoms, 288 k-points, spin-polarised): from 26 s (2 steps) to 2.6 min (5 steps) on 16 vCPUs, summing to 14 min.", "r²SCAN+U single point with band energies, 3 runs (9 atoms, 288 k-points, bands at 116 k-points, spin-polarised): 31 to 35 s each on 16 vCPUs (Intel Xeon), summing to 99 s.", "Together these used 4.2 vCPU-hours."]}}